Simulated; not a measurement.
{"formula": "Rb3KTl4Cl8", "space_group": "R-3m", "property": "spin–orbit splittings at the band edges", "method": {"name": "r²SCAN with spin–orbit coupling", "program": "dft", "known_error": "In our tests on 11 semiconductors with no atom heavier than tellurium, r²SCAN's split-off energies were typically 5% under the measured ones (in Carrier and Wei, arXiv:cond-mat/0403409), while its gaps are usually too narrow, and its spin splittings have had only one test against measurement (Sakano et al., arXiv:1205.3005)."}, "notes": ["The bands, and so the gap, were made self-consistent with spin–orbit coupling, with no atom moved.", "The crystal has an inversion, which with time reversal keeps every level twofold, so no band's spins are split.", "Coordinates of k are in the reciprocal axes of the conventional cell.", "The remaining notes are on the crystal's structure and ground state.", "Without spin–orbit coupling, the gap in r²SCAN+rVV10 of a halide of Tl or Pb is typically about 10% too narrow.", "With spin–orbit coupling a gap in r²SCAN+rVV10 is usually too narrow, so it needn't be nearer the real one than the gap without."], "structure": {"cell": {"a": 9.075, "c": 22.265}, "sites": [["Rb", "9d", 0.5, 0, 0.5], ["K", "3b", 0, 0, 0.5], ["Tl", "3a", 0, 0, 0], ["Tl", "9e", 0.5, 0, 0], ["Cl", "6c", 0, 0, 0.2513], ["Cl", "18h", 0.1637, 0.8363, 0.5831]], "relaxed_in": "r²SCAN+rVV10", "starting_structure": "a calculated one from the Alexandria database"}, "values": {"r²SCAN_gap_without_the_coupling_eV": 4.01, "r²SCAN_gap_with_the_coupling_eV": 3.8, "valence_top_at": "zone-boundary point k = (0, 0, 1.5)", "conduction_bottom_at": "zone-boundary point k = (0, 0, 1.5)", "valence_spin_splitting_meV": 0, "valence_spin_splitting_coefficient_α_eV_Å": 0, "conduction_spin_splitting_meV": 0, "conduction_spin_splitting_coefficient_α_eV_Å": 0}, "ground_state": {"method": "r²SCAN+rVV10", "program": "dft", "energy_above_hull_meV_per_atom": 26, "magnetic_order": "none"}, "notes_on_the_results": {"notes": ["Without the coupling, neither edge is a threefold level that lies clear of the other bands, so no split-off energy is given."]}, "run_times": {"this_property": ["r²SCAN single point, 2 runs (16 atoms): 9 s (16 k-points) and 17 s (4×4×4 k-mesh) on 4 vCPUs (Intel Xeon).", "r²SCAN single point with band energies, 2 runs (16 atoms, 16 k-points): 4 s (bands at 35 k-points) and 18 s (bands at 32 k-points) on 16 vCPUs.", "r²SCAN single point with band energies (16 atoms, 16 k-points, bands at 11 k-points): 17 s on 4 vCPUs (Intel Xeon).", "r²SCAN+SOC single point with band energies (16 atoms, 16 k-points, with a search for the band edges over many further k-points): 17 s on 16 vCPUs (Intel Xeon).", "Together these used 13 vCPU-minutes."]}}